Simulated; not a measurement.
{"formula": "YMg3Rh", "space_group": "P2_1/m", "property": "Bader charges", "method": {"name": "r²SCAN, with Bader's analysis of the density", "program": "our DFT code", "known_error": "In our tests on over 100 crystals, our DFT code's and VASP's mean charges of an element differed by 0.01 e in the median, and by about 0.3 e at most, in perchlorates, where our DFT code's match a calculation with all the electrons."}, "notes": ["Sites are numbered by element in the order of the structure's list, and are given only where an element's atoms differ by 0.05 e or more.", "A Bader charge is not an oxidation state: in a salt it's usually smaller, and in an alloy it also counts how the atoms share the space.", "Our own script averages the atoms' charges, and gives any maximum of the density on a bond between two like atoms of a non-metal or metalloid to those atoms.", "Electrons between the atoms, as in an electride, count as an atom's unless the density has a maximum there."], "caution": "The crystal's structure or ground state is in some doubt; see the notes after the results.", "values": {"mean_charges_e": {"Y": 1.5, "Mg": 0.74, "Rh": -3.72}, "charges_of_unlike_sites_e": {"Mg1": 0.6, "Mg2": 0.81}, "mean_basin_volumes_Å3": {"Y": 17.8, "Mg": 15.6, "Rh": 44.5}}, "structure": {"cell": {"a": 5.331, "b": 5.862, "c": 7.014, "beta": 95.24}, "sites": [["Y", "2e", 0.1282, 0.25, 0.4023], ["Mg", "2e", -0.0781, 0.25, 0.8918], ["Mg", "4f", 0.4098, 0.5005, 0.7891], ["Rh", "2e", 0.6562, 0.25, 0.5344]], "relaxed_in": "r²SCAN", "starting_structure": "a calculated one from the Alexandria database"}, "ground_state": {"method": "r²SCAN", "program": "our DFT code", "energy_above_hull_meV_per_atom": 20, "magnetic_order": "none"}, "notes_on_the_results": {"notes": ["The remaining notes are on the crystal's structure and ground state.", "The crystal's relaxation moved far from the starting structure."]}, "run_times": {"this_property": ["Our DFT code, r²SCAN single point with Bader charges (10 atoms, 420 k-points): 15 s on 16 vCPUs (Intel Xeon)."]}}